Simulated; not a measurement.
{"formula": "Sr2Zn3Si", "space_group": "Fmmm", "property": "plasma frequency and Fermi velocity", "method": {"name": "r²SCAN", "program": "The DFT code and BoltzTraP2 26.3.1", "known_error": "In our tests on 28 metals, its plasma frequencies missed the measured ones by 13% in the median and were mostly too high, most of all in the magnets Fe and FeSn, at 1.7 and 2.6 times the measured."}, "notes": ["BoltzTraP2 interpolated the bands from 832 irreducible k-points. The sums over the Fermi surface are at 300 K, without spin–orbit coupling. The plasma frequency is Drude's, unscreened. All electrons are taken to have one mean free path λ, which isn't calculated. Correlations that make electrons heavier are left out."], "values": {"plasma_frequency_eV": 3.07, "rms_fermi_velocity_1e5_m_per_s": 4.89, "resistivity_times_mean_free_path_1e-16_ohm_m2": 28.3, "lowest_plasma_frequency_eV": 1.66, "highest_plasma_frequency_eV": 3.58, "resistivity_times_mean_free_path_along_best_axis_1e-16_ohm_m2": 20.9, "resistivity_times_mean_free_path_along_worst_axis_1e-16_ohm_m2": 79.4}, "structure": {"cell": {"a": 8.768, "b": 8.828, "c": 15.126}, "sites": [["Sr", "8f", 0.25, 0.25, 0.25], ["Sr", "8g", 0.2381, 0, 0], ["Zn", "8i", 0, 0, 0.1713], ["Zn", "16m", 0, 0.2417, 0.4162], ["Si", "8i", 0, 0, 0.3341]], "relaxed_in": "r²SCAN", "starting_structure": "a calculated one from the Alexandria database"}, "ground_state": {"method": "r²SCAN", "program": "dft", "energy_above_hull_meV_per_atom": 34, "magnetic_order": "none"}, "notes_on_the_results": {"notes": ["The plasma frequency is 3.58 eV along b, 3.56 along c and 1.66 along a, with a root mean square of 3.07. On their own k-mesh, these sums have 0.37 states per eV and atom at the Fermi level.", "The resistivity times λ is 20.9 × 10⁻¹⁶ Ω m² along c, 21.9 along b and 79.4 along a, with a harmonic mean of 28.3."]}, "run_times": {"this_property": ["r²SCAN single point with band energies, 7 runs (12 atoms, 147 k-points): from 9 s (bands at 50 k-points) to 33 s (bands at 832 k-points) on 16 vCPUs (AMD EPYC), summing to 2.8 min.", "BoltzTraP2, band interpolation and Boltzmann transport, 4 runs (12 atoms, 6 bands): from 4 s (50 irreducible k-points) to 8 s (832 irreducible k-points) on 4 vCPUs (AMD EPYC), summing to 21 s.", "Together these used 46 vCPU-minutes."]}}